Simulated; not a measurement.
{"formula": "Pb2NbO2(SeO3)2Cl", "space_group": "P2_1", "property": "point defect", "of": {"defect": "O vacancy", "site": ["O", "2a", 0.3289, 0.505, 0.7648]}, "method": {"name": "HSE06 supercell at one k-point, with the atoms held where r²SCAN left them after a search in PBEsol, and corrected for its size", "program": "VASP 6.6.1, with our DFT code for the band gap and the permittivities, and pydefect 0.10.1 for the correction", "known_error": "Seven anion vacancies' levels were 0.5 eV from measured ones on average."}, "notes": ["VASP then ran HSE06 on three of the defect's structures and on the perfect cell, with the atoms held. Those are the states that were stable in r²SCAN or might become so, and the hybrid hasn't tested any other charge. The valence-band top is the perfect cell's highest level, moved by r²SCAN's step from its k-point to the true top, and the gap of 3.6 eV is HSE06's by our DFT code. These values leave out spin–orbit coupling, which hardly changes the ground state's gap.", "In such a compound of Nb and Pb, HSE06's gap may be too wide as well as too narrow, and the levels' depths err with it.", "The remaining notes are on the crystal's structure and ground state.", "The gap in r²SCAN is typically 20 to 30% too narrow, by our tests."], "caution": "Some of these results are doubtful; see the notes after them.", "values": {"host_band_gap_eV": 3.59, "stable_charges": [2, 0], "further_charges_may_be_stable": true, "transition_levels": [{"charges": "+2/0", "above_valence_band_eV": 2.22, "below_conduction_band_eV": 1.37}]}, "structure": {"cell": {"a": 8.656, "b": 5.429, "c": 10.803, "beta": 112.31}, "sites": [["Pb", "2a", 0.1837, 0, 0.202], ["Pb", "2a", 0.3122, 0.4523, 0.5213], ["Nb", "2a", 0.342, 0.4465, 0.9302], ["Se", "2a", 0.1142, 0.9479, 0.7932], ["Se", "2a", 0.483, 0.4443, 0.2715], ["Cl", "2a", 0.1421, 0.9306, 0.4523], ["O", "2a", 0.0918, 0.3998, 0.2654], ["O", "2a", 0.1262, 0.2184, 0.8807], ["O", "2a", 0.1759, 0.7344, 0.923], ["O", "2a", 0.3185, 0.3815, 0.1267], ["O", "2a", 0.3289, 0.505, 0.7648], ["O", "2a", 0.421, 0.6967, 0.3339], ["O", "2a", 0.4383, 0.2198, 0.3672], ["O", "2a", 0.4695, 0.1415, 0.9637]], "relaxed_in": "r²SCAN", "starting_structure": "a measured one from the Crystallography Open Database"}, "ground_state": {"method": "r²SCAN", "program": "our DFT code", "energy_above_hull_meV_per_atom": 0, "magnetic_order": "none"}, "notes_on_the_results": {"notes": ["Charges from +2 to 0 were calculated, in a supercell of 56 atoms whose images lie 10.2 Å apart. There, at one mean-value k-point, away from Γ, VASP relaxed eight defect structures with PBEsol, and then, with r²SCAN, the best at each charge that the defect held. A relaxation stops, often at its first step in the second functional, once it is predicted to gain under 4 meV more in the first or 8 meV in the second, and that gain is counted. One that runs out of steps may have up to 50 meV left. The size correction (after Kumagai and Oba) uses a static permittivity of 13 to 29 by axis. Of three sites it is on the one that is lowest at a charge of +2, by 0.08 and 0.39 eV in PBEsol. Its other charges were started only there, and on another site its levels may differ. Of the eight sites that O has, only three were calculated.", "As the Fermi level rises through the gap, the defect's charge goes from +2 to 0. (+2/0) lies 2.22 eV above the valence-band top and 1.37 eV below the conduction-band bottom. It takes more than one electron at once, but there the charge +1 lies 0.05 eV higher, so near that a negative U isn't shown. No negative state was found to be stable in the gap.", "Counting from the valence-band top, the study from r²SCAN's energies, in the same gap, has (+2/0) at 2.15 eV.", "At a charge of +2, its nearest Nb (at first 1.78 Å away) moves about 0.45 Å outwards. At a charge of 0, one O atom nearby moves 2.8 Å, into the empty site (so that the vacancy is then on that atom's site), and then has 1 Nb at 1.80 Å.", "At a charge of +1, HSE06 leaves a force of 0.8 eV/Å, net of any in the perfect cell, on an atom of a localised state that misses being stable by 0.05 eV, so that state might gain up to some tenths of an eV by relaxing.", "No run was made at a negative charge, since the search stops where PBEsol shows no level of the defect's own for more electrons, so such a state isn't ruled out.", "At a charge of 0 the vacancy has moved from the site that is named to a neighbouring one, which may be of another kind. Only the nearest neighbours are listed, so longer bonds may be left out."]}, "run_times": {"this_property": ["Our DFT code, r²SCAN single point (28 atoms, 24 k-points): 23 s on 4 vCPUs (AMD EPYC).", "Our DFT code, r²SCAN single point (28 atoms, 96 k-points): 22 s on 16 vCPUs (AMD EPYC).", "Our DFT code, HSE06 single point with band energies (28 atoms, 30 k-points, bands at 2 k-points): 3.6 min on 32 vCPUs (Intel Xeon).", "Our DFT code, r²SCAN single point with band energies (28 atoms, 50 k-points, bands at 4 k-points): 15 s on 16 vCPUs (AMD EPYC).", "Our DFT code, r²SCAN DFPT Γ-point phonons, permittivity and Born charges with their ground state (28 atoms, 36 k-points, further k-points of its own for the field's response): 2.9 min on 16 vCPUs (AMD EPYC).", "pydefect, finite-size charge corrections, 11 runs: 2 to 4 s each on 4 vCPUs, summing to 32 s.", "Its runs, timed or not, include those on the perfect crystal, and the semilocal search for the defect's structures."]}}